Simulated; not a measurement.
{"formula": "Ca3Pd2Pt7", "space_group": "R-3m", "property": "optical response and colour of a metal", "method": {"name": "r²SCAN", "program": "dft", "known_error": "In our tests on 21 metals, its reflectance near 633 nm missed the measured one by 4 percentage points in the median, but by 19 to 28 in copper, TiN and AuAl₂, and in an earlier test by 38 in VN."}, "notes": ["The spectrum is that of independent particles, without local fields or spin–orbit coupling. The free electrons' damping isn't calculated, but taken as 0.1 eV. The transitions between bands are smeared by 0.1 eV, and their lifetimes, which would smooth peaks and dips, are left out.", "A reflectance is a flat surface's at normal incidence, and the colour is that of its mirror reflection in daylight. They and ε are means over polarisations. The film is free-standing and has that mean ε, and the sunlight is AM1.5G. The sphere is far smaller than the wavelength, and a value for a range is a mean over photon energy.", "The lowest plasmon is taken as the first energy at which ε₁ rises through zero with an ε₂ under 2, or under 5 if that zero is sharp."], "values": {"unscreened_plasma_energy_of_free_electrons_eV": 3.77, "least_unscreened_plasma_energy_over_polarisations_eV": 1.95, "polarisation_of_plasmon_and_onset": "across c", "lowest_plasmon_eV": null, "interband_onset_eV": null, "reflectance_percent": {"450 nm": 57, "550 nm": 65, "633 nm": 65, "650 nm": 65}, "permittivity_at_633_nm": {"ε1": -11, "ε2": 24}, "interband_ε2": {"0.5 eV": 70, "0.75 eV": 49, "1 eV": 55, "1.25 eV": 36, "1.5 eV": 36, "2 eV": 22, "3 eV": 9.5, "5 eV": 4.9}, "plasmonic_quality_−ε1/ε2_at_633_nm": 0.46, "colour_CIELAB": {"L*": 84, "a*": -2, "b*": 7, "C*": 7}, "sunlight_absorbed_by_an_opaque_piece_percent": 34, "daylight_through_a_10_nm_film_percent": 22, "width_of_hyperbolic_range_eV": 0.0, "absorption_of_a_small_sphere_in_water_um2_per_um3": {"400 to 700 nm": 18, "700 to 1350 nm": 4.0}, "mean_interband_ε2_from_800_to_2500_nm": 47}, "structure": {"cell": {"a": 5.361, "c": 26.479}, "sites": [["Ca", "3a", 0, 0, 0], ["Ca", "6c", 0, 0, 0.1408], ["Pd", "6c", 0, 0, 0.3322], ["Pt", "3b", 0, 0, 0.5], ["Pt", "18h", 0.1651, 0.8349, 0.2484]], "relaxed_in": "r²SCAN", "starting_structure": "a calculated one from the Open Quantum Materials Database"}, "ground_state": {"method": "r²SCAN", "program": "dft", "energy_above_hull_meV_per_atom": 0, "magnetic_order": "none"}, "notes_on_the_results": {"notes": ["The free electrons' plasma energy is 3.77 eV (4.4 across c and 2.0 along c). The plasmon is given for light polarised across c, where the crystal conducts best. That polarisation's ε₁ first rises through zero at 7.09 eV, but with an ε₂ of 3.5 that is too damped to count as a plasmon. With such a loss a zero counts only if its width is under a fifth of its energy, and this one's width is 4.16 eV. That polarisation has no plasmon up to 24 eV.", "For light polarised across c, the ε₂ of the transitions between bands is already over 1 at 0.3 eV, the lowest energy that is looked at, so no onset is given.", "At 633 nm, depending on the polarisation, it reflects 62% across c and 72% along c, a contrast of 9 points by the unrounded values.", "The absorption of a small sphere of it in water has no strong, clear peak between 0.5 and 5 eV, but rises to 95 μm² per μm³ by 5 eV. The sphere's plasmon needs ε₁ near −3.5 and a small ε₂.", "From 0.3 eV, the lowest energy that is looked at, to 1.45 eV, ε₁ is negative for one polarisation and positive for another, and that is the widest of several such stretches. But to count as hyperbolic it has to be larger in size than ε₂ in both, and no such range is 0.05 eV wide. Within that stretch it comes nearest at 0.70 eV, where ε is −32 + 52i across c and 36 + 58i along c."]}, "run_times": {"this_property": ["r²SCAN single point with independent-particle optics (12 atoms, 256 k-points, 223 bands, k·p interpolation between the k-points): 2.4 min on 4 vCPUs (AMD EPYC)."]}}